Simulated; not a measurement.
{"formula": "Ge2ON2", "space_group": "Cmc2_1", "property": "point defect", "of": {"defect": "interstitial O"}, "method": {"name": "HSE06 supercell at one k-point, with the atoms held where r²SCAN left them after a search in PBEsol, and corrected for its size", "program": "VASP 6.6.1, with our DFT code for the band gap and the permittivities, and pydefect 0.10.1 for the correction", "known_error": "This sort of defect wasn't checked systematically, but donors' levels deeper than 0.1 eV were 0.3 eV from measured ones on average, and anion vacancies' 0.5 eV."}, "notes": ["Charges from +4 to −2 were calculated, in a supercell of 60 atoms whose images lie 9.8 Å apart. There, at one mean-value k-point, away from Γ, VASP relaxed 23 defect structures with PBEsol, and then, with r²SCAN, the best at each charge that the defect held. A relaxation stops, often at its first step in the second functional, once it is predicted to gain under 4 meV more in the first or 8 meV in the second, and that gain is counted. One that runs out of steps may have up to 50 meV left. The size correction (after Kumagai and Oba) uses a static permittivity of 6.6 to 7.6 by axis.", "VASP then ran HSE06 on six of the defect's structures and on the perfect cell, with the atoms held. Those are the states that were stable in r²SCAN or might become so, and the hybrid hasn't tested any other charge. The valence-band top is the perfect cell's highest level, moved by r²SCAN's step from its k-point to the true top, and the gap of 4.4 eV is HSE06's by our DFT code.", "Each charge's spin was chosen at a k-point that splits degenerate levels, and in PBEsol unless another came close there, so a higher one may be the true one. Only its likeliest places were calculated, so a lower one may have been missed. Only the nearest neighbours are listed, so longer bonds may be left out.", "The remaining notes are on the crystal's structure and ground state.", "The gap in r²SCAN is typically 20 to 30% too narrow, by our tests."], "caution": "Some of these results are doubtful; see the notes after them.", "structure": {"cell": {"a": 9.33, "b": 5.775, "c": 5.124}, "sites": [["Ge", "8b", 0.1751, 0.1542, 0], ["O", "4a", 0, 0.2404, 0.0817], ["N", "8b", 0.2083, 0.1283, 0.6508]], "relaxed_in": "r²SCAN", "starting_structure": "a measured one from the Crystallography Open Database"}, "values": {"host_band_gap_eV": 4.43, "stable_charges": null, "transition_levels": [{"charges": "+1/0", "above_valence_band_eV": null, "below_conduction_band_eV": null}, {"charges": "0/-2", "above_valence_band_eV": 2.82, "below_conduction_band_eV": 1.61}]}, "ground_state": {"method": "r²SCAN", "program": "our DFT code", "energy_above_hull_meV_per_atom": 4, "magnetic_order": "none"}, "notes_on_the_results": {"notes": ["The study in r²SCAN has these doubts. At a charge of +1, but for the move of the valence-band top to HSE06's, holes are bound hardly more deeply than in the perfect crystal, if at all, and may lie on the host. So that charge isn't counted. Whether a charge more positive than 0 is stable isn't known, since that turns on an energy that this method can't give. The hybrid ran only on its structures, so a level beside a charge of +1 isn't settled here either.", "As the Fermi level rises through the gap, the defect's charge seems to go from +1 to 0, then −2. (+1/0) isn't settled, and came out 1.17 eV above the valence-band top and 3.26 eV below the conduction-band bottom. (0/−2) lies 2.82 eV above the valence-band top and 1.61 eV below the conduction-band bottom. It takes more than one electron at once (negative U), and there the charge −1 lies 0.33 eV higher.", "Counting from the valence-band top, the study from r²SCAN's energies, in the same gap, has (+1/0) at 1.16 eV; (0/−2) at 2.69 eV. Not all of that study's levels are settled.", "At a charge of −2, it has 2 Ge at 1.93 Å, and one O atom has moved 1.2 Å away from it. At a charge of 0, it has 1 N at 1.50 Å and 1 Ge at 1.80 Å. At a charge of +1, with one unpaired electron and 60% of the atoms' spin on one N, it has 1 N at 1.34 Å.", "At a charge of +3, HSE06 leaves a force of 3.0 eV/Å, net of any in the perfect cell, on an atom of a localised state that misses being stable by 0.33 eV, so that state might gain up to some tenths of an eV by relaxing.", "HSE06 often makes so wide a gap too narrow, by a few tenths of an eV or, in the widest, by over 2 eV, so levels may lie further from one edge or both than is given, and one just inside the true gap may be missed.", "The remaining notes are on the crystal's structure and ground state.", "Only estimates put some other structures of this formula higher, so one may still be lower. They rest partly on a stored DFT result in VASP's r²SCAN, shifted by a fit to the scale of our DFT code's r²SCAN, and partly on structures that a learned potential relaxed, and DFT didn't."]}, "run_times": {"this_property": ["Our DFT code, r²SCAN single point (10 atoms, 72 k-points): 11 s on 4 vCPUs (AMD EPYC).", "Our DFT code, HSE06 single point with band energies (10 atoms, 48 k-points, bands at 2 k-points): 41 s on 16 vCPUs (AMD EPYC).", "Our DFT code, r²SCAN single point with band energies (10 atoms, 180 k-points, bands at 4 k-points): 15 s on 4 vCPUs (AMD EPYC).", "Our DFT code, r²SCAN DFPT Γ-point phonons, permittivity and Born charges with their ground state (10 atoms, 72 k-points, further k-points of its own for the field's response): 11 s on 16 vCPUs (AMD EPYC).", "pydefect, finite-size charge corrections, 29 runs: 2 to 4 s each on 4 vCPUs, summing to 66 s.", "Its runs, timed or not, include those on the perfect crystal, and the semilocal search for the defect's structures."]}}